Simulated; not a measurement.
{"formula": "Hg3MoSe2F6", "space_group": "P-1", "property": "magnetic ordering temperature, exchange couplings and magnons", "method": {"name": "r²SCAN+U (U = 2.7 eV on Mo) fit to collinear orders' energies, with a classical Monte Carlo", "program": "The DFT code and UppASD 6.0.2", "known_error": "On oxides and fluorides with a U it was mostly too low, and came within a quarter of the measured ordering temperature for 7 of 9 in our first test but only 1 of 11 in a second, where it gave 0.1 to 2 times the measured one, and it was far too high for a ferromagnetic iodide."}, "notes": ["These values belong to the calculated collinear order, which may well not be the real one, and another order would have others.", "The couplings are from the energies of collinear orders, with the relaxed crystal held. 14 runs were made, in cells of up to 24 atoms. The k-meshes have 24 to 27 points.", "The model leaves out anisotropy, which can hold a collinear order against a small gain.", "The Curie–Weiss temperature is much rougher than an ordering temperature, and can have the wrong sign where couplings compete.", "A coupling's neighbours are the number of such pairs that an atom of its first site has, on average.", "With the same couplings, quantum spins S would have mean-field and Curie–Weiss temperatures (S + 1)/S times as large as these classical ones.", "With a U the couplings and magnons may still be too strong. Classical spins order too low, which can hide that in the temperature.", "The values leave out spin–orbit coupling.", "The remaining notes are on the crystal's structure and ground state.", "The gap in r²SCAN+U may be too narrow, but a U on Mo or W can also open a gap in a crystal that is really a metal.", "r²SCAN+U can choose the wrong magnetic order, or give one to a crystal that really has none.", "With a U, an order of the d orbitals can distort a crystal far more than it really does."], "caution": "Some of these results are doubtful; see the notes after them.", "values": {"curie_temperature_K": null, "mean_field_temperature_K": null, "curie_weiss_temperature_K": 0.34, "model_keeps_the_order": false, "magnon_bandwidth_meV": null, "mean_spins_with_what_they_induce_μB": {"Mo": 2.0}, "chief_couplings": [{"pair": "Mo–Mo", "distance_Å": 4.86, "neighbours": 2, "J_meV": 0.01}, {"pair": "Mo–Mo", "distance_Å": 7.14, "neighbours": 2, "J_meV": -0.03}, {"pair": "Mo–Mo", "distance_Å": 7.59, "neighbours": 2, "J_meV": 0.05}, {"pair": "Mo–Mo", "distance_Å": 7.62, "neighbours": 2, "J_meV": -0.02}, {"pair": "Mo–Mo", "distance_Å": 8.14, "neighbours": 2, "J_meV": -0.01}, {"pair": "Mo–Mo", "distance_Å": 8.16, "neighbours": 2, "J_meV": 0.02}, {"pair": "Mo–Mo", "distance_Å": 8.63, "neighbours": 2, "J_meV": 0.03}]}, "structure": {"cell": {"a": 4.856, "b": 7.139, "c": 7.594, "alpha": 117.8, "beta": 101.74, "gamma": 90.01}, "sites": [["Hg", "1a", 0, 0, 0], ["Hg", "1c", 0, 0.5, 0], ["Hg", "1f", 0.5, 0, 0.5], ["Mo", "1g", 0, 0.5, 0.5], ["Se", "2i", 0.3639, 0.8084, 0.1159], ["F", "2i", 0.2112, 0.3621, 0.6581], ["F", "2i", 0.2255, 0.777, 0.6578], ["F", "2i", 0.2341, 0.3994, 0.3008]], "relaxed_in": "r²SCAN+U (U = 2.7 eV on Mo)", "starting_structure": "a calculated one from the Alexandria database"}, "ground_state": {"method": "r²SCAN+U", "program": "dft", "energy_above_hull_meV_per_atom": 0, "magnetic_order": "ferromagnetic", "kind_of_order_is_decided_in_this_method": false}, "notes_on_the_results": {"notes": ["Some of its fitted couplings may be false, so none of these values can be relied on.", "They are fitted to E = −Σ J e·e over pairs of unit vectors, so a positive J favours parallel spins. There are 7 couplings, out to 8.6 Å, which take in those of longer bonds. The fit has no separate term for one bond within that reach, at 8.63 Å, so its coupling is either missing or taken in by others. They have as many terms as there are energies, so nothing tests the fit. One of the orders lies 0.10 meV per spin below the calculated order.", "All of one atom's couplings add up to: Mo +0.09 meV.", "Cooled in UppASD, the model ends in another collinear order, 0.10 meV per spin below this order. That gain is 69.2% of the cooled state's energy. In that state the Mo–Mo pairs at 7.14 Å that are parallel in this order have a mean cosine of −1.00, and the Mo–Mo pairs at 7.62 Å that are parallel in this order have a mean cosine of −1.00.", "In a classical Monte Carlo (UppASD) the cooled state orders at 0.85 K, against 1.1 K in mean field. Since that state isn't the collinear order that was calculated, neither of its temperatures is given as a value.", "The fit has strong couplings of opposite signs at about 7.6 Å. They may stand in for a longer bond that it lacks, in which case its ordering temperature and magnons may be far off.", "The remaining notes are on the crystal's structure and ground state.", "The crystal's relaxation began in space group C2/m with 12 atoms in the primitive cell, and didn't keep that symmetry.", "The magnetic order is undecided, since the lowest states are too close to rank with confidence.", "The gap depends on the order: in r²SCAN+U and on the same k-points, another state, with opposed spins and no net moment, has a gap that is 0.09 eV wider."]}, "run_times": {"this_property": ["r²SCAN+U single point, 14 runs (24 atoms, spin-polarised): from 8 s (3×3×3 k-mesh) to 27 s (24 k-points) on 16 vCPUs, summing to 3.8 min.", "UppASD, classical Heisenberg Monte Carlo temperature scan with the model's ground state (1 spin and 7 couplings per cell, supercells of some thousands of spins): 42 s on 16 vCPUs (AMD EPYC).", "Together these used 71 vCPU-minutes."]}}